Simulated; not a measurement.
{"formula": "Rb6RaI8", "space_group": "Fm-3m", "property": "electric field gradients and quadrupole couplings", "method": {"name": "r²SCAN+rVV10", "program": "dft", "known_error": "In our tests on 74 crystals, 83 quadrupole couplings of various elements lay typically 10% from the measured ones, and within 25% four times in five, though small ones can be far off."}, "notes": ["The gradients are for atoms at rest. Vzz is the tensor's principal value of largest size. A coupling is the size of eQVzz/h, for the isotope's tabulated quadrupole moment Q (Stone, IAEA, INDC(NDS)-0833, 2021). A site's number counts its element's sites in the structure's order.", "Spin–orbit coupling is left out, which can move the gradients at and beside I. In our tests it moved some heavy elements' by next to nothing, and Bi's in Bi₂Se₃ by over half.", "The remaining notes are on the crystal's structure and ground state.", "Nearly all the compounds of Ra from which the hull is built are copies of like elements' compounds, so a missing competing phase is likelier than usual.", "The gap of a halide in r²SCAN+rVV10 is typically 25 to 35% too narrow, by our tests.", "With spin–orbit coupling a gap in r²SCAN+rVV10 is usually too narrow, so it needn't be nearer the real one than the gap without."], "structure": {"cell": {"a": 14.626}, "sites": [["Rb", "24d", 0, 0.25, 0.25], ["Ra", "4a", 0, 0, 0], ["I", "8c", 0.25, 0.25, 0.25], ["I", "24e", 0.2407, 0, 0]], "relaxed_in": "r²SCAN+rVV10", "starting_structure": "a guess, made by putting other elements into another crystal's structure, with its cell estimated from like compounds, by learned potentials and a fit to DFT's volumes"}, "values": {"sites": {"Rb": {"Vzz_1e21_V_per_m2": 0.28, "asymmetry": 0.61, "isotope": "87Rb", "quadrupole_coupling_size_MHz": 0.888, "highest_NQR_line_MHz": 0.47}, "Ra": {"Vzz_1e21_V_per_m2": 0.0}, "I1": {"Vzz_1e21_V_per_m2": 0.0}, "I2": {"Vzz_1e21_V_per_m2": -0.41, "asymmetry": 0.0, "Vzz_axis": "along ⟨100⟩ (towards a neighbouring Ra)", "isotope": "127I", "quadrupole_coupling_size_MHz": 6.75, "highest_NQR_line_MHz": 2.02}}}, "ground_state": {"method": "r²SCAN+rVV10", "program": "dft", "energy_above_hull_meV_per_atom": 32, "magnetic_order": "none"}, "notes_on_the_results": {"notes": ["By Löwdin's projections, I2's p orbital along the axis of Vzz holds 1.86 electrons, and the two across it 1.89 each on average. These counts move charge from anions to cations, so they compare only between sites with like neighbours, and to about 0.03 electron. In our tests an imbalance of under 0.2 electron followed the gradient poorly."]}, "run_times": {"this_property": ["r²SCAN+rVV10 single point with electric field gradients (15 atoms, 4×4×4 k-mesh): 51 s on 4 vCPUs (Intel Xeon).", "r²SCAN+rVV10 single point (15 atoms, 4×4×4 k-mesh): 2.0 min on 4 vCPUs (Intel Xeon).", "Together these used 12 vCPU-minutes."]}}